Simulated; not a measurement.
{"formula": "Fr2NaVCl6", "space_group": "Fm-3m", "property": "electric field gradients and quadrupole couplings", "method": {"name": "r²SCAN+U+rVV10 (U = 1 eV on V)", "program": "dft", "known_error": "In our tests on 74 crystals, none a known magnet or with a U, 83 quadrupole couplings lay typically 10% from the measured ones, but small ones can be far off, and in four salts with nearly degenerate d orbitals Fe's Mössbauer splittings were mostly 1.6 to 3 times too large."}, "notes": ["The gradients are for atoms at rest. Vzz is the tensor's principal value of largest size. A coupling is the size of eQVzz/h, for the isotope's tabulated quadrupole moment Q (Stone, IAEA, INDC(NDS)-0833, 2021).", "We haven't compared a gradient at Fr with measurement, so the known error doesn't cover it.", "The gradients are those of the magnetic state, whose order, uneven filling of the orbitals or slight distortion can give a site a gradient or an asymmetry that the structure's symmetry forbids. Where it makes a site's atoms differ, the largest is given. An NQR line leaves out the hyperfine field of that order, which would split it.", "The values leave out spin–orbit coupling.", "The remaining notes are on the crystal's structure and ground state.", "Nearly all the compounds of Fr from which the hull is built are copies of like elements' compounds, so a missing competing phase is likelier than usual.", "In our tests on five chlorides and bromides, the gap in r²SCAN with a U was up to 1.5 eV too narrow.", "r²SCAN+U+rVV10 can choose the wrong magnetic order, or give one to a crystal that really has none."], "caution": "The crystal's structure or ground state is in some doubt; see the notes after the results.", "structure": {"cell": {"a": 10.348}, "sites": [["Fr", "8c", 0.25, 0.25, 0.25], ["Na", "4a", 0, 0, 0], ["V", "4b", 0.5, 0.5, 0.5], ["Cl", "24e", 0.2677, 0, 0]], "relaxed_in": "r²SCAN+U+rVV10 (U = 1 eV on V)", "starting_structure": "a guess, made by putting other elements into another crystal's structure, with its cell estimated from like compounds, by learned potentials and a fit to DFT's volumes"}, "values": {"sites": {"Fr": {"Vzz_1e21_V_per_m2": 1.39, "asymmetry": 0.0}, "Na": {"Vzz_1e21_V_per_m2": 0.0}, "V": {"Vzz_1e21_V_per_m2": 7.3, "asymmetry": 0.0, "isotope": "51V", "quadrupole_coupling_size_MHz": 9.18, "highest_NQR_line_MHz": 1.97}, "Cl": {"Vzz_1e21_V_per_m2": 9.97, "asymmetry": 0.2, "Vzz_axis": "along ⟨100⟩ (towards a neighbouring V)", "isotope": "35Cl", "quadrupole_coupling_size_MHz": 19.7, "highest_NQR_line_MHz": 9.92}}}, "ground_state": {"method": "r²SCAN+U+rVV10", "program": "dft", "energy_above_hull_meV_per_atom": 0, "magnetic_order": "ferromagnetic", "kind_of_order_is_decided_in_this_method": false}, "notes_on_the_results": {"notes": ["By Löwdin's projections, Cl's p orbital along the axis of Vzz holds 1.77 electrons, and the two across it 1.93 each on average. These counts move charge from anions to cations, so they compare only between sites with like neighbours, and to about 0.03 electron. In our tests an imbalance of under 0.2 electron followed the gradient poorly.", "The remaining notes are on the crystal's structure and ground state.", "The magnetic order is undecided, since the lowest states are too close to rank with confidence. The spins lie 7.3 Å or more apart and hardly couple, so they would be paramagnetic at all but the lowest temperatures.", "The gap depends on the order: in r²SCAN+U+rVV10 and on the same k-points, another state, with opposed spins and no net moment, has a gap that is 0.08 eV wider.", "The electrons with a U may settle in several states, and this is the lowest that a search found in this cell."]}, "run_times": {"this_property": ["r²SCAN+U+rVV10 single point with electric field gradients (10 atoms, 6×6×6 k-mesh, spin-polarised): 21 s on 16 vCPUs (Intel Xeon).", "r²SCAN+U+rVV10 single point (10 atoms, 6×6×6 k-mesh, spin-polarised): 22 s on 16 vCPUs (Intel Xeon).", "Together these used 11 vCPU-minutes."]}}